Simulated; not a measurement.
{"formula": "Ca3LaSb3", "space_group": "P2_13", "property": "electric field gradients and quadrupole couplings", "method": {"name": "r²SCAN+rVV10", "program": "dft", "known_error": "In our tests on 74 crystals, 83 quadrupole couplings of various elements lay typically 10% from the measured ones, and within 25% four times in five, though small ones can be far off."}, "notes": ["The gradients are for atoms at rest. Vzz is the tensor's principal value of largest size. A coupling is the size of eQVzz/h, for the isotope's tabulated quadrupole moment Q (Stone, IAEA, INDC(NDS)-0833, 2021). A site's number counts its element's sites in the structure's order.", "Spin–orbit coupling is left out, which can move the gradients at and beside Sb. In our tests it moved some heavy elements' by next to nothing, and Bi's in Bi₂Se₃ by over half.", "The remaining notes are on the crystal's structure and ground state.", "Without spin–orbit coupling, a narrow gap in r²SCAN+rVV10 of a compound of Sb, Te, Hg or Tl can be too wide as well as too narrow.", "With spin–orbit coupling a gap in r²SCAN+rVV10 is usually too narrow, so it needn't be nearer the real one than the gap without."], "caution": "Some of these results are doubtful; see the notes after them.", "values": {"sites": {"Ca1": {"Vzz_1e21_V_per_m2": -0.59, "asymmetry": 0.0, "isotope": "43Ca", "quadrupole_coupling_size_MHz": 0.584, "highest_NQR_line_MHz": 0.125}, "Ca2": {"Vzz_1e21_V_per_m2": -0.65, "asymmetry": 0.0, "isotope": "43Ca", "quadrupole_coupling_size_MHz": 0.644, "highest_NQR_line_MHz": 0.138}, "Ca3": {"Vzz_1e21_V_per_m2": -0.55, "asymmetry": 0.0, "isotope": "43Ca", "quadrupole_coupling_size_MHz": 0.546, "highest_NQR_line_MHz": 0.117}, "La": {"Vzz_1e21_V_per_m2": -3.74, "asymmetry": 0.0, "isotope": "139La", "quadrupole_coupling_size_MHz": 18.6, "highest_NQR_line_MHz": 3.99}, "Sb": {"Vzz_1e21_V_per_m2": 7.18, "asymmetry": 0.86, "Vzz_axis": "at 71° to its shortest bond (to Ca)", "isotope": "121Sb", "quadrupole_coupling_size_MHz": 94.3, "highest_NQR_line_MHz": 25.5}}}, "structure": {"cell": {"a": 9.532}, "sites": [["Ca", "4a", 0.0711, 0.0711, 0.0711], ["Ca", "4a", 0.5744, 0.5744, 0.5744], ["Ca", "4a", 0.8204, 0.8204, 0.8204], ["La", "4a", 0.3194, 0.3194, 0.3194], ["Sb", "12b", 0.0019, 0.7498, 0.1233]], "relaxed_in": "r²SCAN+rVV10", "starting_structure": "a calculated one from the Alexandria database"}, "ground_state": {"method": "r²SCAN+rVV10", "program": "dft", "energy_above_hull_meV_per_atom": 0, "magnetic_order": "none"}, "notes_on_the_results": {"notes": ["By Löwdin's projections, Sb's p orbital along the axis of Vzz holds 1.36 electrons, and the two across it 1.39 each on average. These counts move charge from anions to cations, so they compare only between sites with like neighbours, and to about 0.03 electron. In our tests an imbalance of under 0.2 electron followed the gradient poorly.", "Where the asymmetry is near 1, Vzz's sign and axis say little.", "The remaining notes are on the crystal's structure and ground state.", "An estimate puts this formula's other structure higher. It rests on a stored DFT result in the DFT code's r²SCAN+rVV10.", "The ground state's band edges weren't searched for again with spin–orbit coupling, so its gap with that may be too wide."]}, "run_times": {"this_property": ["r²SCAN+rVV10 single point with electric field gradients (28 atoms, 54 k-points): 22 s on 16 vCPUs (AMD EPYC).", "r²SCAN+rVV10 single point (28 atoms, 54 k-points): 30 s on 16 vCPUs (AMD EPYC).", "Together these used 14 vCPU-minutes."]}}